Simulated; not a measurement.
{"formula": "Ti2Rh5ZnB2", "space_group": "P4/mbm", "property": "relaxed structure and formation energy", "method": {"name": "r²SCAN", "program": "dft", "known_error": "On alloys and other crystals with few anions or none in our tests, it missed measured formation enthalpies by 0.05 eV per atom and volumes by 1.5% on average. Its competing phases and elements may have used any of our builds. Put on one zero, their energies agreed within 0.13 meV per atom in nine of ten, but about one magnetic run in fifty ended in another state."}, "notes": ["A learned potential took the relaxation's first steps, and DFT finished it. No distortion of lower symmetry was looked for, except any that an order of spins or orbitals brings, so the crystal may be unstable against one.", "The hull is built from a list of measured and predicted phases of these elements, in the same method. Most of those were relaxed by a learned potential and then loosely by DFT, which in a few left the potential's cell as it was.", "In our tests the cohesive energies of 22 transition metals missed by 0.4 eV per atom on average, and a compound carries its elements' errors in proportion.", "The states at the Fermi level are averaged over about 0.1 eV.", "A label such as Rh1 counts that element's sites, in the structure's order.", "Our list of phases has no other structure of this formula, so none was compared."], "caution": "Some of these results are doubtful; see the notes after them.", "structure": {"cell": {"a": 9.127, "c": 2.997}, "sites": [["Ti", "4g", 0.1753, 0.6753, 0], ["Rh", "2c", 0, 0.5, 0.5], ["Rh", "8j", 0.0718, 0.2154, 0.5], ["Zn", "2a", 0, 0, 0], ["B", "4g", 0.3734, 0.8734, 0]], "relaxed_in": "r²SCAN", "before_relaxation": {"source": "a calculated one from the Alexandria database", "space_group": "P4/mbm", "cell": {"a": 9.202, "c": 3.022}, "sites": [["Ti", "4g", 0.1753, 0.6753, 0], ["Rh", "2c", 0, 0.5, 0.5], ["Rh", "8j", 0.0717, 0.2156, 0.5], ["Zn", "2a", 0, 0, 0], ["B", "4g", 0.3729, 0.8729, 0]]}}, "values": {"formation_energy_eV_per_atom": -0.753, "energy_above_hull_meV_per_atom": 11, "cohesive_energy_eV_per_atom": 5.8, "band_gap_eV": 0.0, "states_at_fermi_level_per_eV_per_atom": 0.24, "unenhanced_sommerfeld_coefficient_mJ_per_K2_per_mol_of_atoms": 0.56, "density_g_per_cm3": 9.28, "volume_Å3_per_atom": 12.48, "magnetic_order": "antiferromagnetic", "kind_of_order_is_decided_in_this_method": false, "net_moment_μB_per_formula_unit": 0.0, "dimensions_of_bonding": 3, "is_polar": false, "nearest_neighbours_Å": {"Rh–B": 2.14, "Rh–Zn": 2.56, "Ti–B": 2.56}, "neighbours": {"Ti": "3 B (1 at 2.56 and 2 at 2.79 Å), 10 Rh (2 at 2.71, 4 at 2.78 and 4 at 2.89 Å) and 2 Ti at 3.00 Å", "Rh1": "4 B at 2.22 Å, 6 Rh (4 at 2.68 and 2 at 3.00 Å) and 4 Ti at 2.71 Å", "Rh2": "2 B at 2.14 Å (89° apart), 2 Zn at 2.56 Å, 6 Rh at 2.68 to 3.00 Å and 4 Ti (2 at 2.78 and 2 at 2.89 Å)", "Zn": "8 Rh at 2.56 Å [cube]", "B": "6 Rh (4 at 2.14 and 2 at 2.22 Å) and 3 Ti (1 at 2.56 and 2 at 2.79 Å)"}, "shortest_distances_of_other_pairs_Å": {"Zn–Zn": 3.0, "Ti–Zn": 3.37}, "lowest_mixture_of_other_formulas": [{"formula": "Ti2Rh6B", "space_group": "Fm-3m", "share_of_atoms": 0.5, "formation_energy_eV_per_atom": -0.731, "structure_is_from": "the Materials Project"}, {"formula": "TiRh3Zn2", "space_group": "Cmmm", "share_of_atoms": 0.2, "formation_energy_eV_per_atom": -0.743, "structure_is_from": "Alexandria"}, {"formula": "TiB2", "space_group": "P6/mmm", "share_of_atoms": 0.167, "formation_energy_eV_per_atom": -1.115, "structure_is_from": "the Materials Project"}, {"formula": "Rh2ZnB", "space_group": "Cmcm", "share_of_atoms": 0.133, "formation_energy_eV_per_atom": -0.48, "structure_is_from": "OQMD"}], "energy_above_that_mixture_meV_per_atom": 11}, "notes_on_the_results": {"notes": ["The formation energy is relative to ω-Ti (lower in r²SCAN than its usual form), fcc Rh, hcp Zn and α-rhombohedral B.", "The magnetic order is undecided, since the lowest states are too close to rank with confidence. DFT often gives a metal weak moments that the real one lacks, so this one's may not be real.", "Its electrons could fill whole bands, but these overlap the next by at least 0.96 eV."]}, "run_times": {"relaxation_and_ground_state": ["The learned potential PET-MAD, first guess at the structure, which DFT may not use (20 atoms): 25 s on 4 vCPUs (Intel Xeon).", "r²SCAN single point, 5 runs (20 atoms): from 27 s (126 k-points, light settings) to 48 s (126 k-points, spin-polarised, light settings) on 4 vCPUs (Intel Xeon), summing to 3.0 min.", "r²SCAN single point, 14 runs (spin-polarised): from 8 s (20 atoms, 126 k-points, light settings) to 62 s (40 atoms, 81 k-points, light settings) on 16 vCPUs (AMD EPYC), summing to 7.2 min.", "r²SCAN relaxation, 3 runs (spin-polarised): from 20 s (20 atoms, 144 k-points, 6 steps) to 98 s (40 atoms, 176 k-points, 5 steps) on 16 vCPUs, summing to 2.6 min.", "r²SCAN single point with band energies (40 atoms, 176 k-points, bands at 82 k-points, spin-polarised): 87 s on 16 vCPUs (AMD EPYC).", "Together these used 3.2 vCPU-hours."]}}